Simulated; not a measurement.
{"formula": "Cu(IO3)2", "space_group": "P2_1/m", "property": "dielectric response", "method": {"name": "r²SCAN+rVV10 finite displacements for the vibrations and the Born charges, by forces and Berry phases, and HSE06 perturbation theory for the electronic permittivity, at 0 K, in its magnetic order", "program": "dft", "known_error": "In our tests of this method on magnetic insulators in which HSE06 gave a value, most of them with a U, the electronic permittivity was typically 5% from the measured one (12 crystals, whose mean errors reached 10%), and the static one typically 7% (15, many measured at room temperature, whose mean errors reached 21%), but no tested crystal was made of layers or chains."}, "notes": ["Perturbation theory here doesn't take r²SCAN with spin, so the electronic permittivity is HSE06's, on the same structure.", "The indices and the reflectance, at normal incidence, hold well below the gap and above the vibrations, and the polarisability is by Clausius and Mossotti's relation. A single permittivity is a mean over directions, and the single index and the reflectance follow from the mean electronic permittivity. The principal indices are listed lowest first, and the birefringence is their spread.", "Tensors have x along a and y in the plane of a and b, and a Born tensor is that of the atom at its site's listed position, with a row for each direction of the field. An element's sites are numbered in the structure's order.", "The listed frequencies are harmonic, at Γ and transverse, with each degenerate set given once. Stability away from Γ wasn't calculated.", "The values leave out spin–orbit coupling.", "The remaining notes are on the crystal's structure and ground state.", "Without a U, the gap in r²SCAN+rVV10 of a compound with moments on an open d shell can be several times too narrow.", "r²SCAN+rVV10 can choose the wrong magnetic order, or give one to a crystal that really has none."], "caution": "Some of these results are doubtful; see the notes after them.", "values": {"static_permittivity": 10.8, "electronic_permittivity": 4.21, "ionic_permittivity": 6.58, "refractive_index": 2.05, "principal_refractive_indices": [1.948, 2.013, 2.185], "birefringence": 0.237, "reflectance_below_the_gap": 0.119, "electronic_polarisability_Å3_per_formula_unit": 15.6, "static_permittivity_tensor": [[10.5, 0, 0.22], [0, 14.3, 0], [0.22, 0, 7.52]], "electronic_permittivity_tensor": [[4.01, 0, -0.09], [0, 4.77, 0], [-0.09, 0, 3.83]], "born_charges_e": [{"site": "Cu", "mean": 2.03, "tensor": [[2.05, -0.44, 0.24], [0.22, 1.83, 0.14], [-0.04, -0.36, 2.2]]}, {"site": "I1", "mean": 4.48, "tensor": [[3.46, 0, -1.49], [0, 5.77, 0], [-0.77, 0, 4.22]]}, {"site": "I2", "mean": 4.52, "tensor": [[5.15, 0, 1.09], [0, 5.79, 0], [0.36, 0, 2.61]]}, {"site": "O1", "mean": -1.56, "tensor": [[-0.74, 0, 0.57], [0, -1.53, 0], [-0.09, 0, -2.41]]}, {"site": "O2", "mean": -1.38, "tensor": [[-1.92, 0, 0.96], [0, -1.11, 0], [0.36, 0, -1.1]]}, {"site": "O3", "mean": -1.98, "tensor": [[-2.22, -1.27, -0.63], [-1.5, -2.51, -0.44], [-0.12, 0.11, -1.22]]}, {"site": "O4", "mean": -2.06, "tensor": [[-1.78, 0.83, -0.06], [1.45, -2.87, -0.1], [0.21, -0.42, -1.54]]}], "infrared_active_frequencies_cm-1": [79, 106, 113, 117, 122, 158, 168, 174, 189, 195, 238, 242, 258, 275, 315, 318, 349, 401, 425, 466, 496, 622, 658, 694, 724, 785, 813], "permittivity_that_each_adds": [0.87, 0.3, 0.41, 0.05, 0.0, 0.26, 0.98, 0.03, 0.19, 0.53, 0.19, 0.08, 0.5, 0.11, 0.09, 0.07, 0.05, 0.18, 0.14, 0.11, 0.19, 0.19, 0.61, 0.34, 0.04, 0.01, 0.05], "other_optical_frequencies_cm-1": [66, 89, 96, 114, 128, 139, 162, 183, 205, 262, 279, 308, 319, 337, 356, 395, 431, 434, 638, 673, 677, 743, 770, 818], "highest_polar_longitudinal_frequency_cm-1": 847}, "measured": ["Measured on Cu(IO3)2 (α, P21): refractive index 1.88 (single crystal, at 589 nm, least principal value).", "Measured on Cu(IO3)2 (α, P21): refractive index 1.94 (single crystal, at 589 nm, middle principal value).", "Measured on Cu(IO3)2 (α, P21): refractive index 2 (single crystal, at 589 nm, greatest principal value)."], "structure": {"cell": {"a": 4.943, "b": 6.276, "c": 8.157, "beta": 91.91}, "sites": [["Cu", "2a", 0, 0, 0], ["I", "2e", 0.0271, 0.25, 0.6563], ["I", "2e", 0.4645, 0.25, 0.2639], ["O", "2e", 0.1378, 0.25, 0.8804], ["O", "2e", 0.6995, 0.25, 0.1023], ["O", "4f", 0.2393, 0.0309, 0.1913], ["O", "4f", 0.2478, 0.0349, 0.5956]], "relaxed_in": "r²SCAN+rVV10", "starting_structure": "a calculated one from the Materials Project"}, "ground_state": {"method": "r²SCAN+rVV10", "program": "dft", "energy_above_hull_meV_per_atom": 0, "magnetic_order": "ferromagnetic", "kind_of_order_is_decided_in_this_method": false}, "notes_on_the_results": {"notes": ["Light that passes straight through the layers has indices of 2.002 and 2.185, which differ by 0.183.", "For a field straight across the layers the static permittivity is 7.52. Of the 6.58 that the ions add to the mean permittivity, 0.98 comes from the vibration at 168 cm⁻¹ (kinetic energy 91% O), 0.87 from that at 79 cm⁻¹ (52% Cu and 41% O) and 0.61 from that at 658 cm⁻¹ (92% O). The polar vibrations' mean frequency, weighted by what each adds and taken over inverse squares, is 151 cm⁻¹.", "The lowest optical vibration's kinetic energy is 66% I and 34% O, and the highest one's 90% O.", "Where the gap without exact exchange is narrow or closed, as it is here, HSE06's electronic permittivity can be far off.", "The structure's symmetry forbids piezoelectricity.", "For comparison, the crystal was relaxed again and calculated wholly in PBEsol, with a U of 7 eV on Cu, without dispersion forces. Its volume there is 0.6% smaller. Its gap on the k-mesh is then 1.70 eV. That gives a mean electronic permittivity of 5.34 and a static one of 14.3, with the lowest vibration at 60 cm⁻¹. That relaxation, and any run in PBEsol with phonons or Berry phases, count in this record's times, but not in its values.", "The remaining notes are on the crystal's structure and ground state.", "The magnetic order is undecided, since the lowest states are too close to rank with confidence.", "The gap depends on the order: in r²SCAN+rVV10 and on the same k-points, another state, with opposed spins and no net moment, has a gap that is 0.11 eV wider."]}, "run_times": {"this_property": ["r²SCAN+rVV10 finite-difference Γ-point phonons with their ground state (18 atoms, 90 k-points, spin-polarised): 14 min on 16 vCPUs (Intel Xeon).", "r²SCAN+rVV10 single point with Berry-phase polarisation, 32 runs (18 atoms, 240 k-points, spin-polarised): 38 s to 2.2 min each on 16 vCPUs (Intel Xeon), summing to 46 min.", "HSE06 single point (18 atoms, 36 k-points, spin-polarised): 73 s on 16 vCPUs (Intel Xeon).", "HSE06 DFPT permittivity and Born charges with their ground state (18 atoms, 36 k-points, further k-points of its own for the field's response, spin-polarised): 9.6 min on 32 vCPUs (Intel Xeon).", "PBEsol+U single point, 4 runs (18 atoms, spin-polarised): from 17 s to 21 s (both of those: 40 k-points) on 4 vCPUs (Intel Xeon), summing to 76 s.", "PBEsol+U search for the lowest filling of the orbitals, 2 runs (18 atoms, 12 k-points, spin-polarised, light settings): 16 to 67 s each on 4 vCPUs (Intel Xeon).", "PBEsol+U relaxation, 2 runs (18 atoms, spin-polarised): 23 s (144 k-points, 2 steps) and 56 s (40 k-points, 11 steps) on 16 vCPUs (Intel Xeon).", "PBEsol+U single point with band energies, 3 runs (18 atoms, 144 k-points, spin-polarised): from 22 s (bands at 10 k-points) to 64 s (bands at 96 k-points) on 16 vCPUs (Intel Xeon), summing to 2.0 min.", "PBEsol+U DFPT Γ-point phonons, permittivity and Born charges with their ground state (18 atoms, 72 k-points, further k-points of its own for the field's response, spin-polarised): 5.4 min on 16 vCPUs (Intel Xeon).", "Together these used 24 vCPU-hours."]}}